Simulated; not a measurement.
{"film": "HfSi", "face": "HfSi(210)", "precursor": "Hf(N(CH3)2)4", "co_reactants": ["Si2Cl6", "H2"], "about": "A calculated cycle of thermal atomic layer deposition (ALD), in growth on one face of the film itself, so it says nothing of nucleation on another material. Its values are calculated, and use a measurement only where they say so. The precursor and the process may never have been tried, and volatility wasn't calculated. * marks an adsorbed species, (g) a gas and (s) a solid. Formulas show which atoms are joined, and no multiple bonds.", "caveat": "In rev-vdW-DF2's tests of this slab with Cl, CO and an adatom, a finer k-mesh than the energies' moved an energy of adsorption by up to 0.004 eV (0.2%), a wider cell (where the site was the same) by 0.009 eV (0.5%), and more held layers by 0.07 eV (4.1%), where the percentages are of those energies' mean size.", "series": ["Thermal ALD on HfSi(210) with Si2Cl6 and then H2, in which the metal's precursor changes", "Thermal ALD on HfSi(210) from Hf(N(CH3)2)4, in which the co-reactant changes", "Thermal ALD from Hf(N(CH3)2)4 and Si2Cl6 and then H2, in which the film or its face changes"], "conditions": "Hf(N(CH3)2)4 at 10 Pa for 2 s, then Si2Cl6 at 100 Pa for 10 s, then H2 at 100 Pa for 10 s, each followed by 5 s in vacuum.", "method": {"slab": "The slab was cut from the crystal at rev-vdW-DF2's lattice (a = 6.878, b = 3.778, c = 5.234 Å), and is 6.0 Å thick, with its lowest 42% of atoms held and Si outermost. In rev-vdW-DF2 it had the lowest surface energy of 39 endings of 9 low-index faces that aren't polar, each in its smallest cell, at chemical potentials midway between those of the film's equilibria with its two neighbouring solids.", "dft": "Plane-wave PAW DFT in our DFT code. Each adsorbed fragment and each step was calculated alone on a slab about 11 to 14 Å wide. Learned potentials proposed poses and paths, and rev-vdW-DF2 gave the structures and the adsorbates' harmonic vibrations. r²SCAN+rVV10, optB88-vdW and RPBE are single points on those. optB88-vdW is close kin to rev-vdW-DF2, so their agreement shows little. RPBE has no dispersion, and can leave a molecule unbound on those structures, which acts as a false barrier to its landing, so its kinetics means little for bulky precursors.", "network": "The steps were listed by rule: the loss of each ligand, the scissions of small fragments, chosen transfers of H and of ligands, and the ways to volatile products. A step outside that list may be faster. A metal complex or silane that any of our cycles doses is taken only in the pose in which it lands, even where a step makes it on the face. Some have a form that is lower by 0.2 to about 2 eV, so such a step can be far too slow. A larger ligand breaks down only by the one or two routes that a rough search with the learned potential PET-MAD found easiest, and takes H in one order. That choice matters: for one Ru precursor, adding other cycles' carbon fragments cut the growth 7 to 600 times, and the precursor's own deposition thousands of times.", "rates": "Harmonic transition-state theory, on the adsorbates' own modes less a saddle's lowest, with those under 50 cm⁻¹ raised to that, and ideal gases with their full entropy. There's no tunnelling, and equivalent paths count once. Diffusion and a molecule's landing in its adsorbed state are assumed to have no barrier. An atom joins or leaves a solid, with no barrier, as a bare adatom. On a flat face a lone one usually lies well above the solid, so the last ligand may leave more easily at a real step or island. A metal atom can also do so with one of the face's O, as at a kink, and in a further run with one halogen. Either can give etching, which may or may not be real. Where DFT's layers of a compound film's own elements, or of Al or Zn, gather into islands, atoms also pass straight between those and the solids, which can speed etching as well as growth, though a step's values are a lone adatom's. Other atoms first have to leave theirs.", "simulation": "Our own mean-field rate equations, with 15 sites a nm² and nothing fitted to measurements, ran from the clean face for up to 100 cycles. Residues can go on building up for thousands, so even a growth that isn't marked as still changing may later fall, or stop. By-products never return, one with a metal, Si or B but no C or H leaves no faster than its vapour pressure in that functional allows (where it isn't also a reactant, and the calculated solids and 100 Pa of O2 can make it up; RPBE's is often many powers of ten above the others', and can give false etching), and the face keeps its structure. In a cycle, residues stay on top and block the face, and a solid that their chemical potentials favour is only noted. The precursor was also run by itself, on the steps that all its cycles on this face share, and once more with its metal's carbides, nitrides, oxides and phosphides free to grow and one atomic layer of the film within reach. Any carbon of its own can also become graphite, with no barrier, in a third such run, and in no other. In those three its own O, and its N except on a nitride, are crowded as its other fragments are. No other solid has a surface of its own, so the model can miss the growth of an oxide that ends a real window. The cycles ended sooner only where they repeated exactly, or were very slow to integrate. Any others are marked as still changing if their deposit varied by over 5% plus 0.005 atoms a nm² in the last 30, unless they swing. A swing's mean can depend on the time steps. The metal and each calculated compound of the film's two elements can grow, with no barrier to nucleation or to mixing, though a bare metal atom reaches a compound only through its pure solid, and one atomic layer of the earlier film can react in each cycle, or in the whole of a reactant's run by itself. Many windows rest on that depth. Si or B that nothing takes up stays adsorbed, so its dose limits itself by assumption. Bare foreign adatoms that are under 1e-20 a site name no solid, unless the face also holds islands of them, or bare carbon chains.", "crowding": "A fragment's binding weakens as in DFT's layers of it, or of one with the same two or more atoms other than H, and steeply beyond the densest, which a small cell can make too sharp for a large ligand. Any other, and NH3, is raised by the layer's spreading pressure times its van der Waals footprint, and if it's volatile by at most its binding. Any attraction in DFT's layers is left out, unless single atoms gather into islands. A gas with a calculated vapour pressure counts as volatile above 1e-4 Pa, a sharp switch that can itself start or stop the growth. Only this cycle's own layers lend their curves, so another cycle on this face may crowd the same fragment differently. A molecule that may lie on top of the layer takes almost no room, so one that evaporates slowly can pile up past a layer. A metal complex's saddle is raised as its reactants are, and any other by the mean of its two sides. There are no hydrogen bonds between unlike species, so NH3 and H2O are hindered too much. In 5678 of our rev-vdW-DF2 calculations of a fragment or a saddle in a layer of another, made after this rule was chosen, the mean rise was 0.52 eV, and 0.80 eV by this rule, whose mean error was 0.50 eV (77% of the rises' mean size). 40% of those layers were of O, CO, Cl or F, and 75% on pure metals. A full layer can jam, since a step's products need their whole size in it, which can give a false lack of growth. Growth can be very sensitive to those sizes: making one residue 7% smaller cut one cycle's a hundredfold, and giving fragments that differ only in H their own sizes, in place of one, moved some onsets by over 200 K, in several functionals alike. The model also assumes that H crowds only H, that bare metal atoms crowd only each other, that a co-reactant's own O, N, halogen, Si, B, Al or Zn species crowd only each other (but for O beside a halide or oxide precursor), and that all the rest crowd each other. In DFT's layers those groups do crowd each other. The assumption stands in for a real layer's defects and for reactions on top of it, so the groups' amounts can add up to more than a real face holds. One further run has a single group. Where a layer was calculated in two cells, and its lone fragment binds more strongly in the wider one than in the narrower, that gain is left out, as is any smaller repulsion."}, "checks_against_measurements": ["This model missed our pass mark against published processes (70% of each outcome right, and temperatures within 50 K, better than guessing their median and 75% in order). So did an earlier version, whose cases guided its changes. It ran at its own doses, on flat faces, and is fitted to no case, but wasn't built blind to any. Growth counted, self-limited or not, at any temperature that the paper tried, unless one foreign solid stayed favoured. The figures are rev-vdW-DF2's. Its new cases are too few for a pass. Of 6 processes that grew the metal, it grew it in 3, but all of those are just old cases with one more dose. In 6 that grew an oxide or a nitride, it grew no metal, but nothing else either. For 7 precursors, its temperatures of decomposition were a mean 219 K from the published ones (42% of the absolute temperature; +162 K with its sign), or 120 K (23%; +40 K) if their carbon can become graphite, against 85 K for guessing their median. Many of the published ones are only upper bounds, and one is disputed. On the old cases, which are no test of the changes, it grew the metal in 19 of the 24 that did (RPBE in 4, and rev-vdW-DF2 in 2 if every adsorbate crowds every other), and wrongly in 3 of the 11 that didn't. It was off by 78 K (16%; +58 K) in 18 lowest reported temperatures of growth, against 47 K for guessing, and by 267 K (50%; +255 K) in 8 of decomposition, or 126 K (24%; +37 K) with graphite, against 86 K. Temperatures outside 50 to 650 °C count as those ends, and without graphite 9 of the 15 precursors didn't decompose below 650 °C. Most of the processes that grew the metal burn the ligands of Ru, Rh or Ir, and none confirms the model's growth from a chloride, or of a silicide or an aluminide.", "The model also missed our pass mark on published processes for Co, Cu, Ni, Pt, W and four nitrides, with no silicide or aluminide among them. They were listed beforehand, but the model was then changed after runs on closely related cycles, and a few weren't calculated. In rev-vdW-DF2 it grew the metal in 13 of 15 that did (7 if every adsorbate crowds every other, and 4 in RPBE), though two of those were only a Cu precursor's own decomposition. The count stayed at 13 until more of nitrogen's steps were added, which made it 14, but that came after these results had been seen, so the gain is no test. It grew the metal in just 2 of 12 more that had been set aside as poorer tests. It grew a conducting nitride in 2 of 10 that did, and only from 450 °C. Of 28 that gave an oxide, another nitride or nothing, it wrongly grew the conductor in 11 (4 with that crowding), and nothing in 14. With O₂ or O₃ as the only co-reactant, all 12 processes of Co, Cu, Ni and W really gave oxides, but it gave the metal in 7. It was off by a mean 122 K (23% of the absolute temperature; +89 K with its sign) in 11 lowest reported temperatures of growth, most of all on the nitrides, against 79 K for guessing their median. In 11 temperatures of decomposition, many only bounds and none on Cu or Ni, it was off by 264 K (51%; +264 K), or 135 K (26%; +84 K) with graphite, against 66 K. Those figures count as 650 °C the 2 that didn't grow below that, and the 7 that didn't decompose (1 with graphite).", "Against the tabulated enthalpies of 26 whole reactions of 12 precursors (halides, carbonyls and RuO₄), for each molecule of precursor, the mean absolute error was 1.57 eV (47% of the mean size) in rev-vdW-DF2, 1.59 (47%) in r²SCAN+rVV10, 1.94 (57%) in optB88-vdW and 1.76 (52%) in RPBE. Every one was too far uphill in every method, so the methods' spread doesn't show this error. VASP repeated three of them in all but RPBE, and was a further 0.05 to 0.36 eV uphill (2% to 13% of the error). In rev-vdW-DF2, 93 differences between them of over 0.3 eV (5.1 on average) were 15% off, and 95% had the right sign. So rev-vdW-DF2 missed our pass mark (0.5 eV and 15%). For 3 that burn two precursors' ligands, the mean absolute error was 5.53 eV (8.9% of the mean size) in rev-vdW-DF2, 4.46 (7.1%) in r²SCAN+rVV10, 5.67 (9.1%) in optB88-vdW and 4.88 (7.8%) in RPBE. So rev-vdW-DF2 missed our pass mark (the same).", "Against 15 barriers of small molecules on Ru, Rh, Ir and NiAl, derived from measurements (three are those of functionals that match molecular beams, one of them RPBE), the mean absolute error was 0.41 eV (46% of the mean size) in rev-vdW-DF2, 0.50 (55%) in r²SCAN+rVV10, 0.35 (39%) in optB88-vdW and 0.16 (18%) in RPBE. On average rev-vdW-DF2 put the 7 from the gas 0.56 eV (77%) too low, the 5 splittings on the surface 0.29 eV (31%) too low and the 3 recombinations 0.28 eV (22%) too high. In rev-vdW-DF2, 29 differences between them of over 0.2 eV (0.87 on average) were 58% off, and 86% had the right sign. So rev-vdW-DF2 missed our pass mark (0.2 eV and 25%, with differences under 50% off and 85% right in sign). RPBE met it. Trends between faces are barely tested. No measured case had a halogen, a precursor or a large ligand, or was on Mo or a silicide.", "Against 9 binding energies of H, O and small molecules on Ru, Rh and Ir, derived from measurements, the mean absolute error was 0.33 eV (29% of the mean size) in rev-vdW-DF2, 0.49 (43%) in r²SCAN+rVV10, 0.33 (29%) in optB88-vdW and 0.29 (25%) in RPBE. In rev-vdW-DF2, all of them were too strong. RPBE's error is mostly that of NH₃ and two alkanes, which it binds too weakly or not at all. In rev-vdW-DF2, 7 differences between them of over 0.2 eV (0.61 on average) were 25% off, and 100% had the right sign. So rev-vdW-DF2 missed our pass mark (0.2 eV and 25%, with differences under 50% off and 85% right in sign). Trends between faces are barely tested. No measured case had a halogen, a precursor or a large ligand, or was on Mo or a compound."], "this_network": {"fragments": 78, "steps": {"with a saddle": 114, "with no saddle on their lowest proposed path": 2, "with an estimated top": 3, "dropped, since a fragment of theirs falls apart by itself": 2, "left out for want of a value": 1}, "layers": 18, "left_out": ["SiCl* + H* → HCl* + Si*"]}, "how_steps_are_given": "Each functional's list is the reaction energy and the barrier (electronic, in eV), and log10 of the rate constant per second at 200, 300 and 400 °C. All are for the bare face, and count from reactants that lie apart, so crowding changes them. A rate is the constant times each reactant's coverage, and a landing's is for one site at its dose's pressure. The bonds and the prefactor are rev-vdW-DF2's, and the prefactor goes with the electronic barrier at 300 °C. The lists of fastest steps rank only scissions, chosen transfers and desorption, and not additions or most other reverse steps, which may be faster.", "cycle": {"simulation": "rev-vdW-DF2's at 375 °C", "outcome": "self-limited growth, with solid HfN favoured", "its last cycle's balance for each Hf atom, to two figures, without traces but with side reactions, which an endless supply of gas can make huge": "Hf(N(CH3)2)4(g) + 1.9 Si2Cl6(g) → 0.034 Hf3Si2(s) + 0.13 Hf5Si4(s) + 0.25 HfSi(s) + 3 CH3NCH2(g) + 3 SiCl2(g) + 0.31 C2H4(g) + 0.1 C2H2(g) + 0.97 HCN(g) + 0.17 H2(g) + 0.16 CH4(g) + 5.5 HCl(g)", "route": "One closed route along that cycle's net flows, for one unit of Hf5Si4. Others run beside it, so its net reaction needn't be the balance. This route uses up Hf5Si4 in the dose of Hf(N(CH3)2)4, unlike the simulated dose as a whole, which gains it. On balance this route takes up no H2.", "net": {"reaction": "5 Hf(N(CH3)2)4(g) + 6 Si2Cl6(g) → Hf5Si4(s) + 20 CH3NCH2(g) + 8 SiCl2(g) + 20 HCl(g)", "electronic energy, and free energy at 200, 300 and 400 °C with each gas at 1 bar, in eV": {"rev-vdW-DF2": [52.35, 22.32, 16.87, 11.45], "r²SCAN+rVV10": [58.43, 28.39, 22.95, 17.53], "optB88-vdW": [54.27, 24.23, 18.79, 13.36], "RPBE": [45.18, 15.14, 9.7, 4.27]}, "agreement": "The functionals agree on the sign at 300 °C, where they differ by up to 13.25 eV, or 78% of its mean size."}, "doses": [{"dose": "Hf(N(CH3)2)4", "sum": "5 Hf5Si4(s) + 5 Hf(N(CH3)2)4(g) → 10 Hf3Si2(s) + 20 CH3NCH2(g) + 10 H2(g)", "steps": [{"step": "Hf(N(CH3)2)4(g) → Hf(N(CH3)2)4*", "times": "5", "rev-vdW-DF2": [-2.79, 0.0, 3.6, 3.6, 3.6], "r²SCAN+rVV10": [-3.09, 0.0, 3.6, 3.6, 3.6], "optB88-vdW": [-2.88, 0.0, 3.6, 3.6, 3.6], "RPBE": [0.2, 0.2, -10.2, -9.6, -9.1]}, {"step": "Hf(N(CH3)2)4* → Hf(N(CH3)2)3* + N(CH3)2*", "times": "5", "rev-vdW-DF2": [-0.46, 8.5, 9.3, 9.9], "r²SCAN+rVV10": [-0.4, 0.48, 8.0, 8.9, 9.5], "optB88-vdW": [-0.47, 8.5, 9.3, 9.8], "RPBE": [-1.03, 0.25, 10.5, 11.0, 11.3], "bonds_at_the_saddle": "Hf–N 3.17 Å", "log10_prefactor": 13.1}, {"step": "Hf(N(CH3)2)3* → Hf(N(CH3)2)2* + N(CH3)2*", "times": "5", "rev-vdW-DF2": [0.84, 1.38, -0.5, 2.0, 3.8], "r²SCAN+rVV10": [0.99, 1.57, -2.6, 0.3, 2.4], "optB88-vdW": [0.89, 1.34, -0.1, 2.4, 4.1], "RPBE": [0.78, 1.11, 2.3, 4.4, 5.8], "bonds_at_the_saddle": "Hf–N 3.79 Å", "log10_prefactor": 14.1}, {"step": "Hf(N(CH3)2)2* → Hf(CH3NCH2)(N(CH3)2)* + H*", "times": "5", "rev-vdW-DF2": [0.06, 0.65, 7.2, 8.2, 8.9], "r²SCAN+rVV10": [0.03, 0.69, 6.7, 7.8, 8.5], "optB88-vdW": [0.06, 0.69, 6.8, 7.8, 8.6], "RPBE": [0.14, 0.75, 6.1, 7.3, 8.1], "bonds_at_the_saddle": "C–H 1.56 Å", "log10_prefactor": 13.9}, {"step": "Hf(CH3NCH2)(N(CH3)2)* → Hf(N(CH3)2)* + CH3NCH2*", "times": "5", "rev-vdW-DF2": [1.18, 1.65, -3.5, -0.4, 1.8], "r²SCAN+rVV10": [1.4, 1.91, -6.2, -2.7, -0.2], "optB88-vdW": [1.33, 1.68, -3.8, -0.6, 1.6], "RPBE": [1.46, 1.46, -3.0, -0.3, 1.7], "bonds_at_the_saddle": "Hf–N 3.72 Å", "log10_prefactor": 14.1}, {"step": "Hf(N(CH3)2)* → Hf(CH3NCH2)* + H*", "times": "5", "rev-vdW-DF2": [0.21, 0.85, 6.1, 7.5, 8.5], "r²SCAN+rVV10": [0.22, 0.9, 5.6, 7.1, 8.1], "optB88-vdW": [0.23, 0.85, 6.2, 7.6, 8.5], "RPBE": [0.03, 0.59, 8.9, 9.8, 10.5], "bonds_at_the_saddle": "C–H 1.64 Å", "log10_prefactor": 15.0}, {"step": "Hf(CH3NCH2)* → Hf* + CH3NCH2*", "times": "5", "rev-vdW-DF2": [1.04, 1.27, -1.5, 0.9, 2.5], "r²SCAN+rVV10": [1.3, 1.51, -4.0, -1.3, 0.7], "optB88-vdW": [1.11, 1.31, -2.0, 0.5, 2.2], "RPBE": [1.51, 1.75, -6.6, -3.4, -1.1], "bonds_at_the_saddle": "Hf–N 3.95 Å", "log10_prefactor": 12.0}, {"step": "N(CH3)2* → CH3NCH2* + H*", "times": "10", "rev-vdW-DF2": [0.18, 0.87, 4.3, 5.6, 6.6], "r²SCAN+rVV10": [0.19, 0.95, 3.5, 5.0, 6.0], "optB88-vdW": [0.33, 0.95, 3.4, 4.9, 6.0], "RPBE": [0.66, 1.19, 0.9, 2.8, 4.2], "bonds_at_the_saddle": "C–H 1.74 Å", "log10_prefactor": 13.3}, {"step": "CH3NCH2* → CH3NCH2(g)", "times": "20", "rev-vdW-DF2": [1.7, 1.7, 0.5, 3.5, 5.6], "r²SCAN+rVV10": [1.79, 1.79, -0.5, 2.7, 4.9], "optB88-vdW": [1.64, 1.64, 1.0, 4.0, 6.0], "RPBE": [0.64, 0.64, 11.8, 12.8, 13.1], "log10_prefactor": 18.4}, {"step": "2 H* → H2*", "times": "10", "rev-vdW-DF2": [0.09, 0.67, 6.5, 7.7, 8.6], "r²SCAN+rVV10": [0.1, 0.71, 6.1, 7.4, 8.3], "optB88-vdW": [0.05, 0.66, 6.6, 7.8, 8.6], "RPBE": [-0.03, 0.62, 7.1, 8.2, 9.0], "bonds_at_the_saddle": "H–H 1.29 Å", "log10_prefactor": 13.6}, {"step": "H2* → H2(g)", "times": "10", "rev-vdW-DF2": [0.38, 0.38, 11.0, 11.6, 11.9], "r²SCAN+rVV10": [10.4, 11.1, 11.5], "optB88-vdW": [0.37, 0.37, 11.2, 11.7, 12.1], "RPBE": [0.18, 0.18, 13.0, 13.1, 13.1], "log10_prefactor": 14.9}, {"step": "Hf* → Hf(s)", "times": "5", "reaction_energy_eV": {"rev-vdW-DF2": -1.46, "r²SCAN+rVV10": -1.71, "optB88-vdW": -1.49, "RPBE": -1.51}}, {"step": "3/2 Hf5Si4(s) → 5/2 Hf3Si2(s) + Si*", "times": "10/3", "reaction_energy_eV": {"rev-vdW-DF2": 0.97, "r²SCAN+rVV10": 1.06, "optB88-vdW": 0.98, "RPBE": 0.96}}, {"step": "1/2 Hf(s) + Si* → 1/2 HfSi2(s)", "times": "10", "reaction_energy_eV": {"rev-vdW-DF2": -0.97, "r²SCAN+rVV10": -1.07, "optB88-vdW": -0.96, "RPBE": -0.96}}, {"step": "3/4 HfSi2(s) → 1/4 Hf3Si2(s) + Si*", "times": "20/3", "reaction_energy_eV": {"rev-vdW-DF2": 0.41, "r²SCAN+rVV10": 0.43, "optB88-vdW": 0.4, "RPBE": 0.39}}]}, {"dose": "Si2Cl6", "sum": "10 Hf3Si2(s) + 6 Si2Cl6(g) → 6 Hf5Si4(s) + 8 SiCl2(g) + 20 Cl*", "steps": [{"step": "Si2Cl6(g) → Si2Cl6*", "times": "6", "rev-vdW-DF2": [-1.58, 0.0, 4.7, 4.7, 4.6], "r²SCAN+rVV10": [-1.46, 0.0, 4.7, 4.7, 4.6], "optB88-vdW": [-1.66, 0.0, 4.7, 4.7, 4.6], "RPBE": [0.33, 0.33, -3.8, -3.0, -2.4]}, {"step": "Si2Cl6* → 2 SiCl3*", "times": "6", "note": "Its top isn't a converged saddle, but is held where a learned potential's was.", "rev-vdW-DF2": [-2.23, 0.0, 13.0, 13.1, 13.1], "r²SCAN+rVV10": [-2.22, 0.0, 13.0, 13.1, 13.1], "optB88-vdW": [-2.19, 0.0, 13.0, 13.1, 13.1], "RPBE": [-2.22, 0.0, 13.0, 13.1, 13.1], "log10_prefactor": 13.1}, {"step": "SiCl3* → SiCl2* + Cl*", "times": "12", "rev-vdW-DF2": [-0.35, 0.08, 12.0, 12.1, 12.2], "r²SCAN+rVV10": [-0.3, 0.12, 11.6, 11.8, 12.0], "optB88-vdW": [-0.35, 0.07, 12.1, 12.2, 12.3], "RPBE": [-0.27, 0.07, 12.1, 12.3, 12.3], "bonds_at_the_saddle": "Si–Cl 2.87 Å", "log10_prefactor": 12.8}, {"step": "SiCl2* → SiCl* + Cl*", "times": "4", "rev-vdW-DF2": [-0.29, 0.1, 11.8, 12.0, 12.1], "r²SCAN+rVV10": [-0.3, 0.17, 11.0, 11.3, 11.5], "optB88-vdW": [-0.36, 0.06, 12.1, 12.3, 12.4], "RPBE": [-0.42, 0.11, 11.7, 11.9, 12.0], "bonds_at_the_saddle": "Si–Cl 2.88 Å", "log10_prefactor": 12.8}, {"step": "SiCl2* → SiCl2(g)", "times": "8", "rev-vdW-DF2": [2.66, 2.66, -10.6, -5.8, -2.5], "r²SCAN+rVV10": [2.86, 2.86, -12.6, -7.5, -4.0], "optB88-vdW": [2.62, 2.62, -10.1, -5.4, -2.2], "RPBE": [1.68, 1.68, -0.1, 2.8, 4.8], "log10_prefactor": 17.6}, {"step": "SiCl* → Cl* + Si*", "times": "4", "rev-vdW-DF2": [-0.46, 0.15, 11.3, 11.6, 11.8], "r²SCAN+rVV10": [-0.58, 0.17, 11.1, 11.4, 11.6], "optB88-vdW": [0.18, 11.0, 11.3, 11.5], "RPBE": [-0.55, 0.18, 10.9, 11.3, 11.5], "bonds_at_the_saddle": "Si–Cl 2.59 Å", "log10_prefactor": 12.9}, {"step": "5/2 Hf3Si2(s) + Si* → 3/2 Hf5Si4(s)", "times": "4", "reaction_energy_eV": {"rev-vdW-DF2": -0.97, "r²SCAN+rVV10": -1.06, "optB88-vdW": -0.98, "RPBE": -0.96}}]}, {"dose": "H2", "sum": "10 H2(g) + 20 Cl* → 20 HCl(g)", "steps": [{"step": "H2(g) → H2*", "times": "10", "rev-vdW-DF2": [-0.38, 0.0, 5.8, 5.7, 5.7], "r²SCAN+rVV10": [0.0, 5.8, 5.7, 5.7], "optB88-vdW": [-0.37, 0.0, 5.8, 5.7, 5.7], "RPBE": [-0.18, 0.0, 5.5, 5.4, 5.4]}, {"step": "H2* → 2 H*", "times": "10", "rev-vdW-DF2": [-0.09, 0.58, 7.4, 8.3, 8.9], "r²SCAN+rVV10": [-0.1, 0.61, 7.2, 8.1, 8.7], "optB88-vdW": [-0.05, 0.62, 7.1, 8.0, 8.7], "RPBE": [0.03, 0.65, 6.7, 7.7, 8.4], "bonds_at_the_saddle": "H–H 1.29 Å", "log10_prefactor": 13.4}, {"step": "Cl* + H* → HCl(g)", "times": "20", "note": "No minimum was found for HCl*, whose pieces stand for it.", "rev-vdW-DF2": [1.99, 1.99, -5.9, -2.2, 0.3], "r²SCAN+rVV10": [2.1, 2.1, -7.0, -3.1, -0.4], "optB88-vdW": [2.07, 2.07, -6.7, -2.9, -0.2], "RPBE": [1.53, 1.53, -0.9, 1.9, 3.8], "log10_prefactor": 15.3}]}]}, "competing_reactions": {"fastest_steps_of_each_reactant_and_ligand": {"Hf(N(CH3)2)4*": [{"step": "Hf(N(CH3)2)4* → Hf(N(CH3)2)3* + N(CH3)2*", "values": "as above"}, {"step": "Hf(N(CH3)2)4* → Hf(CH3NCH2)(N(CH3)2)3* + H*", "rev-vdW-DF2": [-0.2, 0.86, 5.5, 6.8, 7.8], "r²SCAN+rVV10": [-0.17, 0.94, 4.6, 6.1, 7.1], "optB88-vdW": [-0.14, 0.92, 4.9, 6.3, 7.3], "RPBE": [-0.02, 0.94, 4.7, 6.1, 7.2], "bonds_at_the_saddle": "C–H 1.65 Å", "log10_prefactor": 14.4}, {"step": "Hf(N(CH3)2)4* + H* → Hf(N(CH3)2)3* + HN(CH3)2*", "note": "Its top is the highest of several saddles.", "rev-vdW-DF2": [-0.87, 1.03, 2.1, 4.0, 5.4], "r²SCAN+rVV10": [-0.91, 1.09, 1.5, 3.6, 5.0], "optB88-vdW": [-0.85, 1.07, 1.7, 3.7, 5.1], "RPBE": [-1.49, 0.96, 2.8, 4.6, 5.9], "bonds_at_the_saddle": "Hf–N 2.37 Å, N–H 1.42 Å", "log10_prefactor": 13.1}, {"step": "Hf(N(CH3)2)4* → Hf(N(CH3)2)4(g)", "rev-vdW-DF2": [2.79, 2.79, -5.1, -0.1, 3.4], "r²SCAN+rVV10": [3.09, 3.09, -8.2, -2.7, 1.2], "optB88-vdW": [2.88, 2.88, -6.0, -0.8, 2.8], "RPBE": [-0.2, 0.0, 13.0, 13.1, 13.1], "log10_prefactor": 24.5}], "Si2Cl6*": [{"step": "Si2Cl6* → SiCl2SiCl3* + Cl*", "note": "Its lowest proposed path had no saddle. Any further barrier is the height of a pose on that path over the lowest one.", "rev-vdW-DF2": [-1.77, 0.0, 13.0, 13.1, 13.1], "r²SCAN+rVV10": [-1.87, 0.0, 13.0, 13.1, 13.1], "optB88-vdW": [-1.81, 0.0, 13.0, 13.1, 13.1], "RPBE": [-2.02, 0.0, 13.0, 13.1, 13.1], "log10_prefactor": 13.1}, {"step": "Si2Cl6* → 2 SiCl3*", "values": "as above"}, {"step": "Si2Cl6* → Si2Cl6(g)", "rev-vdW-DF2": [1.58, 1.58, 1.2, 3.9, 5.8], "r²SCAN+rVV10": [1.46, 1.46, 2.5, 5.0, 6.7], "optB88-vdW": [1.66, 1.66, 0.3, 3.2, 5.2], "RPBE": [-0.33, 0.0, 13.0, 13.1, 13.1], "log10_prefactor": 17.8}], "H2*": [{"step": "H2* → H2(g)", "values": "as above"}, {"step": "H2* → 2 H*", "values": "as above"}], "N(CH3)2*": [{"step": "N(CH3)2* → CH3NCH2* + H*", "values": "as above"}]}, "the_precursor_alone": {"about": "One dose and purge of the precursor on the clean face at 400 °C, in rev-vdW-DF2's simulation.", "gases_given_off_less_taken_up_per_nm2": {"H2(g)": 16, "CH3NCH2(g)": 8.3, "Hf(N(CH3)2)4(g)": -3.2, "HCN(g)": 2.5, "HN(CH3)2(g)": 0.074, "C2H2(g)": 0.025}, "left_on_each_nm2": {"C2*": 3.3, "N*": 2.1}, "one_of_its_routes": "2 HfSi(s) + Hf(N(CH3)2)4(g) → Hf3Si2(s) + 4 CH3NCH2(g) + 2 H2(g)", "steps": [{"step": "Hf(N(CH3)2)4(g) → Hf(N(CH3)2)4*", "values": "as above"}, {"step": "Hf(N(CH3)2)4* → Hf(N(CH3)2)3* + N(CH3)2*", "values": "as above"}, {"step": "Hf(N(CH3)2)3* → Hf(N(CH3)2)2* + N(CH3)2*", "values": "as above"}, {"step": "Hf(N(CH3)2)2* → Hf(CH3NCH2)(N(CH3)2)* + H*", "values": "as above"}, {"step": "Hf(CH3NCH2)(N(CH3)2)* → Hf(N(CH3)2)* + CH3NCH2*", "values": "as above"}, {"step": "Hf(N(CH3)2)* → Hf(CH3NCH2)* + H*", "values": "as above"}, {"step": "Hf(CH3NCH2)* → Hf* + CH3NCH2*", "values": "as above"}, {"step": "N(CH3)2* → CH3NCH2* + H*", "times": "2", "values": "as above"}, {"step": "CH3NCH2* → CH3NCH2(g)", "times": "4", "values": "as above"}, {"step": "2 H* → H2*", "times": "2", "values": "as above"}, {"step": "H2* → H2(g)", "times": "2", "values": "as above"}, {"step": "Hf* → Hf(s)", "values": "as above"}, {"step": "3 HfSi(s) → Hf3Si2(s) + Si*", "times": "2/3", "reaction_energy_eV": {"rev-vdW-DF2": 1.0, "r²SCAN+rVV10": 1.15, "optB88-vdW": 0.97, "RPBE": 1.0}}, {"step": "1/2 Hf(s) + Si* → 1/2 HfSi2(s)", "times": "2", "values": "as above"}, {"step": "3/4 HfSi2(s) → 1/4 Hf3Si2(s) + Si*", "times": "4/3", "values": "as above"}]}, "by_thermodynamics": {"about": "Each reactant's most favourable overall reaction by itself or with the film, whatever its rate, among the calculated solids and this network's gases, by rev-vdW-DF2's free energy at 300 °C.", "Hf(N(CH3)2)4": {"reaction": "22 HfSi(s) + Hf(N(CH3)2)4(g) → 11 HfSi2(s) + 8 HfC(s) + 4 HfN(s) + 12 H2(g)", "electronic energy, and free energy at 200, 300 and 400 °C with each gas at 1 bar, in eV": {"rev-vdW-DF2": [-8.68, -17.32, -18.51, -19.75], "r²SCAN+rVV10": [-7.65, -16.3, -17.49, -18.73], "optB88-vdW": [-9.53, -18.18, -19.36, -20.61], "RPBE": [-3.01, -11.66, -12.85, -14.09]}, "agreement": "The functionals agree on the sign at 300 °C, where they differ by up to 6.51 eV, or 38% of its mean size."}, "Si2Cl6": {"reaction": "5 HfSi(s) + Si2Cl6(g) → 7/2 HfSi2(s) + 3/2 HfCl4(g)", "electronic energy, and free energy at 200, 300 and 400 °C with each gas at 1 bar, in eV": {"rev-vdW-DF2": [-1.9, -2.44, -2.53, -2.63], "r²SCAN+rVV10": [-1.58, -2.12, -2.21, -2.31], "optB88-vdW": [-1.95, -2.48, -2.58, -2.67], "RPBE": [-2.02, -2.56, -2.65, -2.75]}, "agreement": "The functionals agree on the sign at 300 °C, where they differ by up to 0.44 eV, or 18% of its mean size."}, "H2": "none"}, "decomposition_in_the_gas": {"method": "Single points in Gaussian bases in our DFT code, on PBE0-D3(BJ) structures, for the single steps that a search with the learned potential OrbMol-v2 found likeliest. Saddles have transition-state theory's rates, and bonds that break without one a ceiling, from rejoining at every collision. The rates are for 10 Pa of the vapour in 100 Pa of N2, and are forward ones alone, so less is lost where the products rejoin. Surfaces, chains and routes of several steps aren't counted, and can be far faster. Against 5 measured rates of silanes' and aluminium alkyls' eliminations at high pressure, the rates were off by a mean factor of 18.1 in ωB97M-V, 19.8 in PBE0-D3(BJ) and 86.0 in r²SCAN-D4. As free-energy barriers, in ωB97M-V, 8 differences between them of over 0.2 eV (0.68 on average) were 29% off, and 100% had the right sign. So ωB97M-V missed our pass mark (tenfold, with differences under 50% off and 85% right in sign). No transition metal's rate was checked, nor the slowing at low pressure. These rates aren't in the simulation.", "Hf(N(CH3)2)4": {"fastest_at_400_°C": "Hf(N(CH3)2)4 → HfH(N(CH3)2)3 + CH3NCH2", "log10 of the calculated channels' forward rate per second at 200, 300 and 400 °C": {"ωB97M-V": [-6.4, -2.9, -0.3], "PBE0-D3(BJ)": [-7.8, -3.7, -0.5], "r²SCAN-D4": [-6.8, -3.3, -0.6], "ωB97M(2)": [-6.7, -3.2, -0.6]}}, "Si2Cl6": {"fastest_at_400_°C": "Si2Cl6 → SiCl4 + SiCl2", "log10 of the calculated channels' forward rate per second at 200, 300 and 400 °C": {"ωB97M-V": [-7.2, -3.5, -1.0], "PBE0-D3(BJ)": [-7.7, -3.9, -1.3], "r²SCAN-D4": [-7.7, -4.0, -1.3], "ωB97M(2)": [-8.3, -4.4, -1.7], "CCSD(T)": [-8.8, -4.8, -2.1]}}, "H2": {"fastest_at_400_°C": "H2 → 2 H", "log10 of a ceiling on the calculated channels' forward rate per second at 200, 300 and 400 °C": {"ωB97M-V": [-39.8, -31.6, -25.8], "PBE0-D3(BJ)": [-38.0, -30.1, -24.5], "r²SCAN-D4": [-39.4, -31.3, -25.6], "ωB97M(2)": [-39.8, -31.6, -25.8], "CCSD(T)": [-40.2, -31.9, -26.1]}}}}, "simulated_growth": {"about": "Simulated every 25 °C. Growth is the metal's atoms a nm² in the last cycle, and counts from 0.15. It's unlimited, as in chemical vapour deposition, if it's over 30 or if a dose of the precursor by itself still deposits over a quarter as much after 200 to 1,900 s of it, on the shared steps, which lack any traps or routes that this cycle's add. That deposit may then still be changing, by tenfold or more. What one reactant deposits otherwise is named at about that share, and etching is a net loss of the metal. Such rates assume an endless supply of gas. Self-limited growth needn't be saturated, since the cycle may clear the residues that stop a reactant by itself. A window is where growth is self-limited, the metal's share of the deposit is within 9 at.% of the film's, the precursor doesn't go on depositing with its residues, and no foreign solid is named. One is named only if it's favoured at the end of every dose (in unlimited growth, of the precursor's), among the elements and the incomplete set of compounds, nearly all binary, that were calculated. The face also has to hold over one atom a nm² of each of its foreign elements, even if only in whole ligands, so a solid may be favoured within a window too. Of several, the one that gains most for each of its atoms is named, though another may be more stable. All four functionals put every checked deposition from a halide, a carbonyl or RuO4 too far uphill, by about half of its enthalpy's mean size, so a lack of growth, or etching, may be false even where they agree.", "doubt": "At 650 °C in r²SCAN+rVV10 the deposit's ratio of Si to Hf is over an eighth off 1, so some or all of it is another silicide or the metal, though it counts as HfSi. Any metal from the precursor by itself grows at this compound face's rates, though it would soon cover the face, so such growth may be false. The precursor's carbon has no sink in the model's main runs, so any that stays shuts the face, and limits the growth by assumption. A lack of deposition by the precursor alone, or a window's upper end, is therefore no sign that it's stable. In the other limit, if its carbon can also become graphite with no barrier, which may be too easy, the precursor alone first goes on depositing at 250 °C in rev-vdW-DF2. Only bare C atoms and chains become graphite, so any other fragments can jam the face, and delay that by over 100 K. Near or below the simulated amounts of N*, DFT's layers rebuild the face or react, so their saturation is unsure, and a real face may go on reacting.", "rev-vdW-DF2": {"outcomes": {"50 to 200 °C": "no growth of HfSi, with solid C favoured", "225 °C": "no growth of HfSi, with solid HfC favoured", "250 to 275 °C": "no growth of HfSi, with solid HfN favoured; the precursor by itself deposits more if its residues can form HfC", "300 to 325 °C": "no growth of HfSi, with solid HfN favoured", "350 °C": "self-limited growth, with solid HfN favoured; the precursor by itself deposits more if its residues can form HfC", "375 to 400 °C": "self-limited growth, with solid HfN favoured", "425 to 525 °C": "self-limited growth, off the film's composition, with solid HfN favoured", "550 °C": "etching", "575 to 650 °C": "etching; a dose converts or removes nearly all of the main solid within reach, so the amounts may depend on that assumed depth"}, "°C": [100, 150, 200, 250, 300, 350, 400], "Hf in a cycle": [0, 0, 0.013, 0.0081, 0, 0.28, 1.2], "Si in a cycle": [0.011, 0, 0.024, 0.0081, 0, 0.26, 0.89], "Hf from the precursor alone, with no sink for its carbon": [0, 0, 0, 0.14, 0.027, 0.02, 0.011], "the same if its residues can form solids": [0, 0, 0, 0.2, 0.12, 0.23, 0.027], "Hf from the precursor alone, if its residues can form solids, and its carbon graphite, with no barrier": [0, 0, 0, 0.21, 3.3, 24, 200], "still_changing_in_the_last_cycle": "125, 225 to 250 and 325 to 350 °C", "earlier_cycles_that_did_grow_where_the_last_doesn't,_if_ten_or_more": {"250 °C": 33, "275 °C": 19, "300 °C": 20, "325 °C": 35}, "C left in broken ligands by its first dose": [1.4, 1.1, 3.7, 4.4, 6.0, 6.6, 6.6], "at_325_°C_where_the_cycles_give_no_growth": {"left_on_each_nm2": {"N*": 16, "Cl*": 3.7}, "most_limiting_step": "Hf(CH3NCH2)(N(CH3)2)* → Hf(N(CH3)2)* + CH3NCH2*, in the dose and purge of Hf(N(CH3)2)4. Its barrier on the bare face is 1.65 eV. Made ten times faster both ways, it raises the growth a few cycles later from 0.013 to 0.037, the most of 28 tried that pile up no residue. Over the last 20 of 200 more cycles the mean growth is 0.12 with that haste, and 0.012 without."}}, "r²SCAN+rVV10": {"outcomes": {"50 to 200 °C": "no growth of HfSi, with solid C favoured", "225 to 300 °C": "no growth of HfSi, with solid Si3N4 favoured", "325 to 425 °C": "no growth of HfSi, with solid HfN favoured", "450 to 550 °C": "self-limited growth, with solid HfN favoured", "575 to 600 °C": "self-limited growth, off the film's composition, with solid HfN favoured", "625 °C": "self-limited growth, off the film's composition", "650 °C": "self-limited growth"}, "°C": [100, 150, 200, 250, 300, 350, 400], "Hf in a cycle": [0, 0, 0, 0, 0.063, 0, 0.012], "Si in a cycle": [0, 0.0085, 0, 0.0078, 0.097, 0, 0.012], "Hf from the precursor alone, with no sink for its carbon": [0, 0, 0, 0, 0.03, 0.022, 0.021], "the same if its residues can form solids": [0, 0, 0, 0, 0.03, 0.1, 0.044], "Hf from the precursor alone, if its residues can form solids, and its carbon graphite, with no barrier": [0, 0, 0, 0, 0.031, 0.53, 4.4], "still_changing_in_the_last_cycle": "175 to 200, 300 to 325 and 425 °C", "earlier_cycles_that_did_grow_where_the_last_doesn't,_if_ten_or_more": {"325 °C": 40, "350 °C": 22, "375 °C": 18, "400 °C": 25}, "C left in broken ligands by its first dose": [0.93, 0.89, 0.3, 2.3, 4.3, 4.9, 6.3], "at_400_°C_where_the_cycles_give_no_growth": {"left_on_each_nm2": {"N*": 16, "Cl*": 3.0}, "most_limiting_step": "NH2* + H* → NH3*, in the dose and purge of H2. Its barrier on the bare face is 0.97 eV. Made ten times faster both ways, it raises the growth a few cycles later from 0.012 to 0.046, the most of 35 tried that pile up no residue. Over the last 20 of 200 more cycles the mean growth is 0.077 with that haste, and 0.012 without."}}, "optB88-vdW": {"outcomes": {"50 to 175 °C": "no growth of HfSi, with solid C favoured", "200 to 225 °C": "no growth of HfSi, with solid HfC favoured", "250 °C": "no growth of HfSi, with solid HfN favoured", "275 to 350 °C": "no growth of HfSi, with solid HfN favoured; the precursor by itself deposits more if its residues can form HfC", "375 to 400 °C": "unlimited growth, off the film's composition, with solid HfN favoured; the precursor by itself deposits more if its residues can form HfC", "425 to 500 °C": "unlimited growth, off the film's composition, with solid HfC favoured; the precursor by itself deposits more if its residues can form HfC", "525 to 550 °C": "unlimited growth, off the film's composition, with solid HfC favoured; a dose converts or removes nearly all of the main solid within reach, so the amounts may depend on that assumed depth; the precursor by itself deposits more if its residues can form HfC", "575 to 650 °C": "etching; a dose converts or removes nearly all of the main solid within reach, so the amounts may depend on that assumed depth; the precursor by itself deposits more if its residues can form HfC"}, "°C": [100, 150, 200, 250, 300, 350, 400], "Hf in a cycle": [0, 0, 0.0062, 0.017, 0, 0.039, 0.89], "Si in a cycle": [-0.0085, 0, 0.0062, 0.017, 0, 0.03, 0.6], "Hf from the precursor alone, with no sink for its carbon": [0, 0, 0, 0.069, 0.2, 0.25, 0.29], "the same if its residues can form solids": [0, 0, 0, 0.082, 0.98, 0.87, 3.2], "Hf from the precursor alone, if its residues can form solids, and its carbon graphite, with no barrier": [0, 0, 0, 0.077, 0.79, 12, 100], "still_changing_in_the_last_cycle": "225 to 250 and 350 to 375 °C", "where_the_film_loses_almost_only_Si,_which_can't_last": "50 to 125 °C", "earlier_cycles_that_did_grow_where_the_last_doesn't,_if_ten_or_more": {"250 °C": 29, "275 °C": 17, "300 °C": 17, "325 °C": 22, "350 °C": 47}, "C left in broken ligands by its first dose": [0.33, 0.28, 3.1, 4.3, 5.6, 6.5, 6.6], "at_350_°C_where_the_cycles_give_no_growth": {"left_on_each_nm2": {"N*": 16, "Cl*": 3.7}, "most_limiting_step": "Hf(CH3NCH2)(N(CH3)2)* → Hf(N(CH3)2)* + CH3NCH2*, in the dose and purge of Hf(N(CH3)2)4. Its barrier on the bare face is 1.68 eV. Made ten times faster both ways, it raises the growth a few cycles later from 0.038 to 0.15, the most of 29 tried that pile up no residue. Over the last 20 of 200 more cycles the mean growth is 0.29 with that haste, and 0.03 without."}}, "RPBE": {"outcomes": {"50 to 600 °C": "no growth of HfSi", "625 to 650 °C": "etching"}, "°C": [100, 150, 200, 250, 300, 350, 400], "Hf in a cycle": [0, 0, 0, 0, 0, 0, 0], "Si in a cycle": [0, 0, 0, 0, 0, 0.13, 0], "Hf from the precursor alone, with no sink for its carbon": [0, 0, 0, 0, 0, 0, 0], "Hf from the precursor alone, if its residues can form solids, and its carbon graphite, with no barrier": [0, 0, 0, 0, 0, 0, 0], "still_changing_in_the_last_cycle": "350 to 375 °C", "C left in broken ligands by its first dose": [0, 0, 0, 0, 0, 0, 0], "at_400_°C_where_the_cycles_give_no_growth": {"left_on_each_nm2": {"Si*": 14}}}, "rev-vdW-DF2, if every adsorbate crowds every other": {"50 °C": "no growth of HfSi, with solid HfC favoured", "75 to 200 °C": "no growth of HfSi, with solid C favoured", "225 °C": "no growth of HfSi, with solid HfC favoured", "250 °C": "unlimited growth, with solid HfC favoured", "275 °C": "unlimited growth, with solid HfC favoured; the precursor by itself deposits more if its residues can form Hf3N4", "300 °C": "no growth of HfSi, with solid HfN favoured; the precursor by itself deposits more if its residues can form Hf3N4", "325 °C": "unlimited growth, off the film's composition, with solid HfN favoured; the precursor by itself deposits more if its residues can form Hf3N4", "350 to 500 °C": "unlimited growth, off the film's composition, with solid HfC favoured; the precursor by itself deposits more if its residues can form HfC", "525 to 600 °C": "unlimited growth, off the film's composition, with solid HfC favoured", "625 °C": "no growth of HfSi; a dose converts or removes nearly all of the main solid within reach, so the amounts may depend on that assumed depth", "650 °C": "etching; a dose converts or removes nearly all of the main solid within reach, so the amounts may depend on that assumed depth; the precursor by itself deposits more if its residues can form HfC"}, "rev-vdW-DF2, if a metal atom can join or leave the film with one halogen, as at a kink": {"50 to 200 °C": "no growth of HfSi, with solid C favoured", "225 °C": "no growth of HfSi, with solid HfC favoured", "250 to 275 °C": "no growth of HfSi, with solid HfN favoured; the precursor by itself deposits more if its residues can form HfC", "300 to 325 °C": "etching, with solid HfN favoured", "350 °C": "etching, with solid HfN favoured; the precursor by itself deposits more if its residues can form HfC", "375 °C": "etching, with solid HfN favoured", "400 to 650 °C": "etching; a dose converts or removes nearly all of the main solid within reach, so the amounts may depend on that assumed depth"}}, "one_simulated_cycle": {"about": "Cycle 100 of rev-vdW-DF2's simulation at 375 °C, on each nm². Only the largest amounts are given.", "doses": [{"dose": "Hf(N(CH3)2)4", "gases_given_off_less_taken_up": {"H2(g)": 3.2, "CH3NCH2(g)": 2.4, "Hf(N(CH3)2)4(g)": -0.78, "HCN(g)": 0.63}, "left_after_its_purge": {"N*": 14, "Cl*": 3.2}, "change_in_solids": {"HfSi(s)": -1.6, "Hf3Si2(s)": 0.72, "Hf5Si4(s)": 0.049}}, {"dose": "Si2Cl6", "gases_given_off_less_taken_up": {"SiCl2(g)": 2.3, "Si2Cl6(g)": -1.5}, "left_after_its_purge": {"N*": 14, "Cl*": 7.5}, "change_in_solids": {"HfSi(s)": 1.9, "Hf3Si2(s)": -0.69, "Hf5Si4(s)": 0.052}}, {"dose": "H2", "gases_given_off_less_taken_up": {"HCl(g)": 4.3, "H2(g)": -3.0, "C2H4(g)": 0.24, "HCN(g)": 0.13, "CH4(g)": 0.13, "C2H2(g)": 0.079}, "left_after_its_purge": {"N*": 14, "Cl*": 3.2}, "change_in_solids": {}}]}, "simulated_window_up_to_400_°C": {"rev-vdW-DF2": "none", "r²SCAN+rVV10": "none", "optB88-vdW": "none", "RPBE": "none", "agreement": "No functional has one.", "rev-vdW-DF2, if every adsorbate crowds every other": "none", "rev-vdW-DF2, if the steps whose tops weren't found have no barrier": "none", "rev-vdW-DF2, if a metal atom can join or leave the film with one halogen, as at a kink": "none", "self-limited growth, without the window's other conditions": {"rev-vdW-DF2": "350 to 400 °C", "r²SCAN+rVV10": "none", "optB88-vdW": "none", "RPBE": "none"}}}